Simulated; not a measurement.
{"formula": "Sr2CdGe2OS6", "space_group": "P-42_1m", "property": "the band gap in the modified Becke–Johnson potential, a semilocal stand-in for a hybrid", "method": {"name": "the mBJ potential, starting from the crystal as relaxed in r²SCAN", "program": "VASP 6.6.1", "run_in": "mBJ", "in_general": "Tran and Blaha's potential (2009) is made for gaps. It is self-consistent on the ground state's structure and magnetic order, without spin–orbit coupling. In our tests against measured gaps, it erred by 0.2 eV without bias for 29 common s–p semiconductors, where r²SCAN was 0.55 too low. mBJ averaged 0.7 too low for wide-gap insulators, 0.4 for empty d shells and 1.3 for copper(I). Open d shells can be far off. VASP gives the potential and its levels, and our own scripts find the band edges.", "caveats": ["The authors of mBJ fitted its two parameters to the measured band gaps of 23 solids, and this crystal may have been among them."]}, "structure": {"cell": {"a": 9.665, "c": 6.24}, "sites": [["Sr", "4e", 0.1558, 0.6558, 0.4875], ["Cd", "2a", 0, 0, 0], ["Ge", "4e", 0.3762, 0.8762, 0.0951], ["O", "2c", 0, 0.5, 0.788], ["S", "4e", 0.3664, 0.8664, 0.7507], ["S", "8f", 0.0623, 0.1848, 0.7345]], "relaxed_in": "r²SCAN", "starting_structure": "a measured one from the Crystallography Open Database"}, "values": {"band_gap_in_mBJ_in_eV": 3.61, "excess_of_the_least_direct_gap_over_the_band_gap_in_mBJ_in_eV": 0.08}, "notes_on_the_results": {"notes": ["Band gap in mBJ, by VASP, on the structure that r²SCAN gave: 3.61 eV, indirect, from Z to Γ. The least direct gap is 3.70 eV, at Γ.", "The potential's strength c, which follows from the cell's mean of |∇ρ|/ρ, is 1.29. Becke and Johnson's own potential has c = 1.", "Band gap in r²SCAN itself, by our DFT code in the ground state: 2.90 eV, indirect, from Z to Γ."]}, "run_times": {"this_calculation": ["VASP, mBJ ground state and band-edge search (24 atoms, 16 k-points): 24 min on 16 vCPUs (AMD EPYC)."]}}